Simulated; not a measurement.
{"what": "Modifying a surface, as before an etch: O replaced by S, on bare α-MoO₃(010)", "coverage": "1 exchange in the cell, which is 0.8 per nm², or 1/9 for each (1×1) cell of the unreconstructed face", "series": "The coverage changes, through 1, 2, 4, 7, 9 and 14 in the cell.", "method": "Plane-wave PAW DFT in our DFT code, with a smooth cutoff centred on 570 eV, a Γ-centred 2×2 mesh, a dipole correction, and Gaussian smearing of 0.02 eV, extrapolated to zero. Slabs and gases were relaxed in r²SCAN+rVV10. RPBE, rev-vdW-DF2 and HSE06 are single points on the r²SCAN+rVV10 structures and lattice, and of those only rev-vdW-DF2 has dispersion. The cell keeps the untreated lattice, so a modified layer can be strained. Energies have no zero-point, thermal or spin–orbit terms, and none is a barrier. Each slab's energy had a search for lower electronic states, spin-polarised ones included (a lighter one in HSE06). Each gas is the lowest of a few shapes, in each functional's own lowest spin, which needn't be the measured ground state.", "starting_surface": "Mo₁₈O₅₄, over 129.2 Å². The slab was cut from the bulk crystal, with one double layer of octahedra, of which the lower Mo and two in three of their O are held. The face's indices are those of the setting Pbnm. The slab is one sheet, which is too thin for a step that removes Mo.", "search": "Basin hopping with short anneals, on the learned potentials PET-MAD-XS and PET-MAD-S (1.6), which have no spin, tried 5,204 structures, with the added atoms on the surface, in its bonds and beneath it. The surface's own atoms could move, but none was added or lost beyond the exchange, which fixes only the net composition. A structure didn't count if a molecule had come off, if two like added atoms had bonded, if one lay among the held atoms, or if it stood over 6 Å above the starting top. DFT calculated 5 of them and relaxed 5, with PET-MAD-S choosing the optimiser's steps. The lowest in this cell needn't be the real surface's form, nor one that it can reach.", "known_errors": "This surface's values haven't been checked against measurements. On elemental metals, r²SCAN+rVV10 overbound 14 measured adatoms by a mean 12% of their bonds (0.41 eV), and RPBE erred by 5%. Against nine measured enthalpies of reactions among main-group gases, the bare electronic energies were off by a mean 2% (0.16 eV) in r²SCAN+rVV10, 8% in RPBE, 5% in rev-vdW-DF2 and 2% in HSE06. Against four of tungsten's fluorides, which also lack spin–orbit coupling, r²SCAN+rVV10 overbound by a mean 7% (0.9 eV). Removal energies haven't been checked against measurements, and aren't etch rates. They can jump by several eV between coverages, with how well the hole heals. Of about 1,600 whose remaining atoms another calculation also reached, a fifth were over 10% lower with the rest in its lowest known form. RPBE's removal energies can be far below the others'. In one test each on Si, TiN and HfO₂, relaxing the slabs in RPBE at its own volume raised them by 1, 5 and 19% (up to 0.65 eV), which closed under a fifth of that difference. A second search, twice as hard and from another seed, ended over 0.05 eV a cell above or below the first in 3 of 78 plain overlayers, and in 33 of 76 rebuilt layers. Those 33 differed by a median 3% of the mean reaction energy (0.04 eV), and four by over 10%. On the same structures and one k-point, VASP differed from our DFT code by a mean 0.7% in both 173 reaction energies (0.01 eV) and 100 removal energies (0.03 eV).", "lowest_structure_in_r²SCAN+rVV10": "The added atoms lie on the surface, and break none of its back bonds.", "reaction_energies_eV (negative is downhill)": [{"reaction": "O(surface) + H₂S(g) → S(surface) + H₂O(g)", "mean_from_the_starting_surface": {"r²SCAN+rVV10": -0.11, "RPBE": 0.06, "rev-vdW-DF2": -0.14, "HSE06": -0.06}, "methods_on_its_sign": "they disagree, though the two with dispersion agree"}, {"reaction": "O(surface) + 1/2 S₂(g) → S(surface) + 1/2 O₂(g)", "mean_from_the_starting_surface": {"r²SCAN+rVV10": 1.55, "RPBE": 1.66, "rev-vdW-DF2": 1.52, "HSE06": 1.62}, "methods_on_its_sign": "they agree"}], "the_modified_layer": {"about": "All in r²SCAN+rVV10, as means over each group. For the surface's own atoms, two numbers are the values before and after the modification. Bonds are judged by distance. A back bond joins two of the starting surface's atoms, other than H and terminal groups, and counts as broken once it's 25% longer or another atom has gone into it. ICOHP (more negative for a stronger covalent bond, and not a bond energy) and the bond order ICOBI come from our DFT code's own, still provisional projection, and compare only between bonds of the same elements. Bader's charges are left out where their basins are in doubt. Löwdin's depend on the projection, and show only trends.", "added_atoms": [{"atoms": "1 S, bonded to 1 Mo", "height_over_those_Å": 2.09, "Bader_charge_e": -0.36, "Löwdin_charge_e": -0.06, "S–Mo": {"length_Å": 2.099, "ICOHP_eV": -8.02, "ICOBI": 2.06}}], "lowest_and_highest_added_atom_over_the_starting_top_Å": [0.44, 0.44], "mean_distance_to_the_nearest_like_added_atom_Å": {"S": 11.04}, "the_surface's_atoms": [{"atoms": "1 Mo, bonded to 1 S of the added atoms", "rise_Å": 0.01, "Bader_charge_e": [2.8, 2.46], "change_of_Löwdin_charge_e": -0.29, "back_bonds_an_atom": {"before": 4.0, "kept": 4.0}, "kept_back_bonds": {"to": "O", "length_Å": [1.952, 1.952], "ICOHP_eV": [-5.58, -5.64], "ICOBI": [0.773, 0.781]}}], "broken_back_bonds_in_the_cell": 0}, "levels_eV": {"about": "The edges are the highest filled and lowest empty levels on the mesh, from the vacuum over the top face. The whole slab's are often states of its untreated back, so the upper half's take only levels with a third or more of their weight above about the starting slab's middle, and can jump by 1 eV or more as a level crosses that share. They are a thin slab's, which may be surface states, and aren't the bulk's ionisation energy or electron affinity.", "edges": {"r²SCAN+rVV10": {"before": {"whole_slab": [-8.9, -6.58], "upper_half": [-8.9, -6.58]}, "after": {"whole_slab": [-8.29, -6.37], "upper_half": [-8.29, -6.36]}}, "HSE06": {"before": {"whole_slab": [-9.62, -6.35], "upper_half": [-9.62, -6.35]}, "after": {"whole_slab": [-8.8, -6.11], "upper_half": [-8.8, -6.11]}}}, "rise_of_the_vacuum_level_over_the_held_atoms'_potential": {"r²SCAN+rVV10": -0.2, "RPBE": -0.18, "rev-vdW-DF2": -0.21, "HSE06": -0.23}}, "other_structures": {"others_that_r²SCAN+rVV10_relaxed_to_within_0.01_to_0.2_eV_a_cell": 1, "some_with_other_sites_or_bonds (which needn't be the next lowest)": [{"r²SCAN+rVV10_energy_above_this_one_eV_a_cell": 0.12, "added_atoms": "1 S bonded to 1 Mo. Broken bonds of the surface's own: 1."}]}, "structure": {"about": "Relaxed in r²SCAN+rVV10, in Cartesian Å, and without its 36 deepest atoms.", "cell": [[11.036, 0.0, 0.0], [0.0, 11.71, 0.0], [0.0, 0.0, 26.0]], "added": ["S 8.27 4.02 8.67"], "others": ["O 8.27 0.18 8.22", "O 0.91 7.94 8.22", "O 4.60 7.94 8.22", "O 0.91 0.13 8.22", "O 4.60 0.13 8.22", "O 0.90 4.03 8.22", "O 4.60 4.03 8.22", "O 8.27 7.88 8.22", "Mo 8.27 4.20 6.57", "Mo 4.59 8.10 6.57", "Mo 0.91 8.10 6.57", "Mo 4.59 0.29 6.57", "Mo 0.91 0.29 6.57", "Mo 8.27 8.09 6.56", "Mo 0.91 4.20 6.56", "Mo 4.60 4.20 6.56", "Mo 8.27 0.30 6.56", "O 8.27 9.83 6.38", "O 4.59 9.83 6.34", "O 0.91 9.83 6.34", "O 4.59 5.94 6.34", "O 0.92 5.94 6.34", "O 0.92 2.03 6.34", "O 4.59 2.03 6.34", "O 8.27 5.92 6.32", "O 8.27 2.03 6.31", "O 6.43 3.89 6.04", "O 10.11 3.89 6.04", "O 2.75 3.90 6.03", "O 2.75 7.80 6.03", "O 2.75 11.70 6.03", "O 6.43 11.70 6.03", "O 10.11 11.70 6.03", "O 6.43 7.80 6.03", "O 10.11 7.80 6.03"]}, "beyond_DFT": {"method": "The RPA is exact exchange and the random-phase approximation's correlation on PBEsol's orbitals, in our DFT code, as single points without spin on the r²SCAN+rVV10 structures, and rSE adds renormalised single excitations. The slabs have one shifted k-point, or 2×2 where that needed a large correction, and 10 Å or more of vacuum, and the response a cutoff of 200 eV, with our DFT code's own corrections for the mesh and that cutoff. A 2×2 mesh moved three such energies by at most 2%, and six with large corrections by 1 to 22% (about 0.02 eV at most). 400 eV moved three on Si(100) by about 1%. These values haven't been checked against measurements.", "k_mesh": "1×1", "reaction": "O(surface) + H₂S(g) → S(surface) + H₂O(g)", "mean_from_the_starting_surface_eV": {"RPA": -0.21, "RPA+rSE": -0.01}, "doubts": ["rSE may overbind on a metal with an empty d shell: against 13 measured adsorptions on TiO₂ it did so by a mean 29% (0.23 eV), where the plain RPA erred by 8%."]}, "run_times": ["r²SCAN+rVV10 relaxation of the starting surface in our DFT code, with other functionals' single points (72 atoms): 564 s on 16 vCPUs (AMD EPYC).", "r²SCAN+rVV10 relaxations of a gas in our DFT code, with other functionals' single points, 4 runs (2 to 3 atoms): 143 to 800 s each on 8 vCPUs (AMD EPYC).", "relaxations with the treatment undone, on the learned potential PET-MAD-S (1.6): 97 s on 16 vCPUs (AMD EPYC).", "HSE06 single points in our DFT code, from r²SCAN+rVV10's states (72 atoms): 723 s on 32 vCPUs (AMD EPYC 9755).", "basin hopping on the learned potentials PET-MAD-XS and PET-MAD-S (1.6), 2 runs (72 atoms): 876 to 886 s each on 16 vCPUs (AMD EPYC).", "r²SCAN+rVV10 relaxations of a coverage's candidates in our DFT code, with other functionals' single points (72 atoms): 1,170 s on 16 vCPUs (AMD EPYC).", "HSE06 single points in our DFT code, from r²SCAN+rVV10's states (72 atoms): 37 s on one H100.", "the RPA on PBEsol's orbitals, in our DFT code, 4 runs (3 to 72 atoms): 13 to 49 s each on one H100."]}